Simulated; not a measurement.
{"formula": "Sc3AuGe3", "space_group": "C2/m", "property": "orbital make-up of the electronic states", "method": {"name": "r²SCAN, with Löwdin's projections of the states", "program": "our DFT code", "known_error": "In our tests on 61 crystals, our DFT code and VASP agreed within 0.05 eV on a centre and 1 point on a share nine times in ten, but another choice of orbitals often changes a share by 10 to 60% of itself, and typically moves a centre by 0.1 eV, or by 0.3 for an early metal's d and 0.7 for a metal's p."}, "notes": ["Our DFT code projects the states on free atoms' orbitals, made orthogonal by Löwdin's method, and our own script averages over energy, so counts and shares are approximate.", "A shell's centre is the mean energy of the middle 80% of its filled states, over all its element's atoms, and its marks are the means around their 10% and 90% points. Its count includes its share of the bonds, so a formally empty shell has one too.", "Energies are from the Fermi level, and states are counted down to −12 eV, or −17 for Sc 3d, Ge 4s and Ge 4p. A shell may have gaps between its marks, so its centre is a mean and needn't be a level. Weight in a distant band can pull a mark far out, and the centre too.", "Densities of states are of both spins, and are converged to about 5%, except beside narrow peaks and in dips. Those at the Fermi level are averaged over about 0.1 eV, so beside a steep edge they take in its tail.", "The rest of the states lies in shells that aren't named, such as most elements' outer s, or in no orbital, as between the atoms. Most metals' empty p shells aren't projected on, so their neighbours' counts and shares take in part of that weight.", "The d shell of Sc is wide enough to take in part of the neighbours' states, so its weight in the filled states and at the Fermi level can be too high.", "These states are calculated without spin–orbit coupling, which would split Au 5d."], "structure": {"cell": {"a": 10.226, "b": 4.124, "c": 13.275, "beta": 109.15}, "sites": [["Sc", "4i", 0.0201, 0, 0.3724], ["Sc", "4i", 0.1037, 0, 0.9264], ["Sc", "4i", 0.2319, 0, 0.2201], ["Au", "4i", 0.2682, 0, 0.6164], ["Ge", "4i", 0.3744, 0, 0.4529], ["Ge", "4i", 0.3768, 0, 0.9254], ["Ge", "4i", 0.4939, 0, 0.7775]], "relaxed_in": "r²SCAN", "starting_structure": "a calculated one from the Alexandria database"}, "values": {"filled_shells": {"Sc 3d": {"electrons_per_atom": 1.9, "centre_eV": -2.03, "lower_mark_eV": -6.6, "upper_mark_eV": -0.3}, "Au 5d": {"electrons_per_atom": 9.5, "centre_eV": -5.93, "lower_mark_eV": -7.0, "upper_mark_eV": -4.3}, "Ge 4s": {"electrons_per_atom": 1.4, "centre_eV": -9.2, "lower_mark_eV": -11.4, "upper_mark_eV": -4.4}, "Ge 4p": {"electrons_per_atom": 3.2, "centre_eV": -3.37, "lower_mark_eV": -7.3, "upper_mark_eV": -1.2}}, "states_at_the_fermi_level_per_eV_per_atom": 0.45, "mean_states_per_eV_per_atom_in_ranges_from_the_fermi_level": {"−1.5 to 0 eV": 0.4, "−0.3 to 0 eV": 0.37, "0 to 0.3 eV": 0.66, "0 to 1.5 eV": 0.55}, "shares_at_the_fermi_level_percent": {"Sc 3d": 71, "Ge 4p": 16, "Au 5d": 3, "Ge 4s": 1, "the rest": 9}, "states_at_the_fermi_level_per_eV_per_atom_of_its_element": {"Sc 3d": 0.75, "Au 5d": 0.095, "Ge 4s": 0.013, "Ge 4p": 0.17}}, "ground_state": {"method": "r²SCAN", "program": "our DFT code", "energy_above_hull_meV_per_atom": 51, "magnetic_order": "none"}, "notes_on_the_results": {"notes": ["Within 1.5 eV of the Fermi level the density of states, per eV and atom and averaged over about 0.1 eV, is highest (0.78) at the upper end of that range. Within 1.5 eV of the Fermi level it is lowest (0.29) at −1.00 eV."]}, "run_times": {"this_property": ["Our DFT code, r²SCAN single point with density of states (14 atoms, 10×10×10 k-mesh, 17×17×17 k-mesh for the density of states): 3.1 min on 16 vCPUs (AMD EPYC)."]}}